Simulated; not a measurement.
{"formula": "Hf3Pd4Si4", "space_group": "Immm", "property": "relaxed structure and formation energy", "method": {"name": "r²SCAN", "program": "dft", "known_error": "On alloys and other crystals with few anions or none in our tests, it missed measured formation enthalpies by 0.05 eV per atom and volumes by 1.5% on average. Its competing phases and elements may have used any of our builds. Put on one zero, their energies agreed within 0.13 meV per atom in nine of ten, but about one magnetic run in fifty ended in another state."}, "notes": ["A learned potential took the relaxation's first steps, and DFT finished it. No distortion of lower symmetry was looked for, except any that an order of spins or orbitals brings, so the crystal may be unstable against one.", "The values with spin–orbit coupling rest on a further run, with no atom moved. All the others leave it out.", "The hull is built from a list of measured and predicted phases of these elements, in the same method. Most of those were relaxed by a learned potential and then loosely by DFT, which in a few left the potential's cell as it was.", "In our tests the cohesive energies of 22 transition metals missed by 0.4 eV per atom on average, and a compound carries its elements' errors in proportion.", "The states at the Fermi level are averaged over about 0.1 eV.", "A label such as Hf1 counts that element's sites, in the structure's order.", "The formation energy is relative to hcp Hf, fcc Pd (ferromagnetic in r²SCAN, unlike the real metal; the moments lower that metal by about 10 meV per Pd atom) and diamond Si.", "Our list of phases has no other structure of this formula, so none was compared."], "values": {"formation_energy_eV_per_atom": -0.853, "energy_above_hull_meV_per_atom": 41, "cohesive_energy_eV_per_atom": 5.78, "band_gap_eV": 0.0, "states_at_fermi_level_per_eV_per_atom": 0.18, "unenhanced_sommerfeld_coefficient_mJ_per_K2_per_mol_of_atoms": 0.43, "density_g_per_cm3": 10.22, "volume_Å3_per_atom": 15.86, "magnetic_order": "none", "formation_energy_with_spin_orbit_eV_per_atom": -0.85, "band_gap_with_spin_orbit_eV": 0.0, "states_at_fermi_level_with_spin_orbit_per_eV_per_atom": 0.18, "dimensions_of_bonding": 3, "is_polar": false, "nearest_neighbours_Å": {"Pd–Si": 2.38, "Hf–Si": 2.79}, "neighbours": {"Hf1": "6 Si (2 at 2.79 and 4 at 2.90 Å), 8 Pd at 3.31 Å and 4 Hf at 3.73 Å", "Hf2": "6 Si (4 at 2.83 and 2 at 2.92 Å), 6 Pd (4 at 2.90 and 2 at 3.01 Å) and 3 Hf (1 at 3.15 and 2 at 3.73 Å) [2 more Si at 3.59 Å]", "Pd": "4 Si (1 at 2.38, 2 at 2.47 and 1 at 2.48 Å), 3 Pd (1 at 2.75 and 2 at 2.88 Å) and 5 Hf (2 at 2.90, 1 at 3.01 and 2 at 3.31 Å)", "Si1": "2 Pd at 2.38 Å, 1 Si at 2.52 Å and 6 Hf (4 at 2.83 and 2 at 2.90 Å)", "Si2": "6 Pd (4 at 2.47 and 2 at 2.48 Å) and 3 Hf (1 at 2.79 and 2 at 2.92 Å)"}, "lowest_mixture_of_other_formulas": [{"formula": "HfPdSi", "space_group": "Pnma", "share_of_atoms": 0.818, "formation_energy_eV_per_atom": -0.979, "structure_is_from": "the Materials Project"}, {"formula": "Pd2Si", "space_group": "P-62m", "share_of_atoms": 0.136, "formation_energy_eV_per_atom": -0.683, "structure_is_from": "the Materials Project"}, {"formula": "Si", "share_of_atoms": 0.045}], "energy_above_that_mixture_meV_per_atom": 41}, "structure": {"cell": {"a": 3.964, "b": 6.755, "c": 13.03}, "sites": [["Hf", "2a", 0, 0, 0], ["Hf", "4j", 0.5, 0, 0.379], ["Pd", "8l", 0, 0.2961, 0.3263], ["Si", "4h", 0, 0.1863, 0.5], ["Si", "4i", 0, 0, 0.2142]], "relaxed_in": "r²SCAN", "before_relaxation": {"source": "a calculated one from the Alexandria database", "space_group": "Immm", "cell": {"a": 3.985, "b": 6.793, "c": 13.117}, "sites": [["Hf", "2a", 0, 0, 0], ["Hf", "4j", 0.5, 0, 0.3794], ["Pd", "8l", 0, 0.2962, 0.3269], ["Si", "4h", 0, 0.1858, 0.5], ["Si", "4i", 0, 0, 0.2145]]}}, "notes_on_the_results": {"notes": ["No lower state came from starting with parallel spins.", "It has no gap, as the valence and conduction bands overlap, by at least 0.38 eV.", "With spin–orbit coupling it has no gap, as the valence and conduction bands overlap by at least 0.33 eV. Without it there is none, as they overlap by at least 0.38 eV. The two overlaps come from different k-points, so a change in them needn't all be the coupling's."]}, "run_times": {"relaxation_and_ground_state": ["The learned potential PET-MAD, first guess at the structure, which DFT may not use (11 atoms): 12 s on 4 vCPUs (Intel Xeon).", "r²SCAN single point, 5 runs (11 atoms): from 14 s (192 k-points, light settings) to 37 s (540 k-points) on 4 vCPUs (Intel Xeon), summing to 2.1 min.", "r²SCAN relaxation (11 atoms, 240 k-points, 5 steps): 17 s on 16 vCPUs (Intel Xeon).", "r²SCAN single point with band energies, 2 runs (11 atoms, 240 k-points): 36 s (bands at 769 k-points) and 39 s (bands at 210 k-points) on 16 vCPUs (Intel Xeon).", "r²SCAN single point with band energies, 2 runs (11 atoms, 240 k-points): 32 s (bands at 15 k-points) and 35 s (bands at 34 k-points) on 4 vCPUs (Intel Xeon).", "r²SCAN single point with density of states (11 atoms, 135 k-points, 1,080-point k-mesh for the density of states): 25 s on 16 vCPUs (Intel Xeon).", "r²SCAN+SOC single point with density of states (11 atoms, 135 k-points, 1,080-point k-mesh for the density of states): 57 s on 16 vCPUs (Intel Xeon).", "r²SCAN+SOC single point with band energies (11 atoms, 135 k-points, bands at 13 k-points): 27 s on 16 vCPUs (Intel Xeon).", "Together these used 67 vCPU-minutes."]}}